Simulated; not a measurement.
{"formula": "RbAgCdBr4", "space_group": "P2_1/m", "property": "band gap", "method": {"name": "HSE06, without phonons or spin–orbit coupling, but for the values that name the coupling", "program": "dft", "known_error": "In our tests on 80 compounds of Cu or Ag, HSE06 missed the measured gap by 0.35 eV on average, and was usually too narrow."}, "notes": ["Coordinates of k are in the reciprocal axes of the conventional cell."], "values": {"band_gap_eV": 3.52, "gap_type": "indirect", "valence_top_at": "zone-boundary point k = (0, 0, 0.5)", "conduction_bottom_at": "Γ", "least_direct_gap_eV": 3.56, "least_direct_gap_at": "Γ", "band_gap_with_spin_orbit_eV": 3.5}, "structure": {"cell": {"a": 6.807, "b": 7.443, "c": 8.947, "beta": 102.83}, "sites": [["Rb", "2e", 0.2139, 0.25, 0.0508], ["Ag", "2e", 0.296, 0.25, 0.6357], ["Cd", "2e", 0.7973, 0.25, 0.641], ["Br", "2e", 0.4921, 0.25, 0.4121], ["Br", "2e", 0.6351, 0.25, 0.8896], ["Br", "4f", 0.058, -0.0114, 0.7179]], "relaxed_in": "r²SCAN+rVV10", "starting_structure": "a calculated one from the Alexandria database"}, "ground_state": {"method": "r²SCAN+rVV10", "program": "dft", "energy_above_hull_meV_per_atom": 72, "band_gap_eV": 2.73, "magnetic_order": "none"}, "notes_on_the_results": {"notes": ["The gap with spin–orbit coupling is HSE06's, less the 0.02 eV that the coupling takes from the gap in r²SCAN on this structure."]}, "run_times": {"this_property": ["HSE06 single point with band energies (14 atoms, 24 k-points, bands at 5 k-points): 34 s on 16 vCPUs (Intel Xeon).", "r²SCAN single point (14 atoms, 24 k-points): 13 s on 4 vCPUs (Intel Xeon).", "r²SCAN single point (14 atoms, 90 k-points): 33 s on 16 vCPUs (Intel Xeon).", "r²SCAN single point with band energies (14 atoms, 24 k-points, bands at 76 k-points): 13 s on 16 vCPUs (Intel Xeon).", "r²SCAN single point with band energies (14 atoms, 24 k-points, bands at 16 k-points): 18 s on 4 vCPUs (Intel Xeon).", "r²SCAN+SOC single point with band energies (14 atoms, 24 k-points, with a search for the band edges over many further k-points): 20 s on 16 vCPUs (Intel Xeon).", "Together these used 29 vCPU-minutes.", "Of these, the runs added for a study of the band edges with spin–orbit coupling (methods run: r²SCAN, r²SCAN+SOC) used 20 vCPU-minutes.", "A calculation may also rest on runs that weren't added for it."]}}